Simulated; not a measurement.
{"formula": "LaAuGe", "space_group": "P6_3mc", "property": "Raman spectrum", "method": {"name": "harmonic modes at Γ, from force constants by perturbation theory in r²SCAN", "program": "The DFT code, with our own scripts for the modes and their symmetries", "known_error": "In our tests on 8 metals, half of 23 measured Raman lines were met within 2.1%, but three were 13 to 15% off."}, "notes": ["Only a few kinds of bond are examined in naming a mode's motion, so it may also stretch others.", "The lines' areas aren't calculated.", "The k-points can move a metal's low modes far: in our tests a denser mesh raised one by half in one metal, and made a large imaginary one real in another.", "The values leave out spin–orbit coupling."], "caution": "Some of these results are doubtful; see the notes after them.", "values": {"lines_allowed_by_symmetry": 7, "strongest_line_cm-1": null, "strongest_line_percent_of_area": null, "strongest_line_efficiency_1e-9_per_cm_per_sr": null, "total_efficiency_1e-9_per_cm_per_sr": null, "lines": [{"frequency_cm-1": 63, "symmetry": "E2", "kinetic_energy_and_motion": "Au 81%, Ge 19%"}, {"frequency_cm-1": 67, "symmetry": "A1", "kinetic_energy_and_motion": "Ge 51%, Au 42%"}, {"frequency_cm-1": 82, "symmetry": "E2", "kinetic_energy_and_motion": "La 99%"}, {"frequency_cm-1": 97, "symmetry": "E1", "kinetic_energy_and_motion": "La 63%, Au 35%"}, {"frequency_cm-1": 105, "symmetry": "A1", "kinetic_energy_and_motion": "La 59%, Ge 31%"}, {"frequency_cm-1": 183, "symmetry": "E1", "kinetic_energy_and_motion": "Ge 81%, Au 17%; stretches Au–Ge"}, {"frequency_cm-1": 183, "symmetry": "E2", "kinetic_energy_and_motion": "Ge 81%, Au 18%; stretches Au–Ge"}], "optical_modes_by_where_symmetry_allows_them": {"Raman": "3E2", "Raman and infrared": "2A1 + 2E1", "neither Raman nor infrared": "3B1"}}, "structure": {"cell": {"a": 4.484, "c": 8.246}, "sites": [["La", "2a", 0, 0, 0], ["Au", "2b", "1/3", "2/3", 0.2392], ["Ge", "2b", "1/3", "2/3", 0.7705]], "relaxed_in": "r²SCAN", "starting_structure": "a measured one from the Crystallography Open Database"}, "ground_state": {"method": "r²SCAN", "program": "dft", "energy_above_hull_meV_per_atom": 0, "magnetic_order": "none"}, "notes_on_the_results": {"notes": ["In r²SCAN the crystal has no gap, so any laser would be in resonance.", "A separate calculation of its harmonic spectrum, by frozen waves, found no imaginary mode at its own wavevectors."]}, "run_times": {"this_property": ["r²SCAN DFPT Γ-point phonons with their ground state (6 atoms, 726 k-points): 3.4 min on 16 vCPUs (AMD EPYC)."]}}